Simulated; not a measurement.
{"formula": "GeO", "space_group": "Pca2_1", "property": "point defect", "of": {"defect": "Mg on Ge's site"}, "method": {"name": "HSE06 supercell at one k-point, with the atoms held where r²SCAN+rVV10 left them after a search in PBEsol, and corrected for its size", "program": "VASP 6.6.1, with our DFT code for the band gap and the permittivities, and pydefect 0.10.1 for the correction"}, "notes": ["Charges from +2 to −2 were calculated, in a supercell of 64 atoms whose images lie 10.5 Å apart. There, at one mean-value k-point, away from Γ, VASP relaxed 16 defect structures with PBEsol, and then, with r²SCAN+rVV10, the best at each charge that the defect held. A relaxation stops, often at its first step in the second functional, once it is predicted to gain under 4 meV more in the first or 8 meV in the second, and that gain is counted. One that runs out of steps may have up to 50 meV left. The size correction (after Kumagai and Oba) uses a static permittivity of 8.1 to 11.7 by axis.", "An electron that might trap itself beside it wasn't sought. This Mg has its usual valence at a charge of 0, so at −2 the last electrons may be trapped on the host's atoms beside it. Only the nearest neighbours are listed, so longer bonds may be left out.", "The remaining notes are on the crystal's structure and ground state.", "The gap in r²SCAN+rVV10 is typically 20 to 30% too narrow, by our tests."], "caution": "Some of these results are doubtful; see the notes after them.", "structure": {"cell": {"a": 5.054, "b": 5.268, "c": 4.739}, "sites": [["Ge", "4a", 0.0372, 0.22, 0], ["O", "4a", 0.1232, 0.0951, 0.369]], "relaxed_in": "r²SCAN+rVV10", "starting_structure": "a guess, made by putting other elements into another crystal's structure, and relaxing or resizing it with learned potentials"}, "values": {"host_band_gap_eV": 2.71, "stable_charges": [0, -2], "further_charges_may_be_stable": true, "transition_levels": [{"charges": "0/-2", "above_valence_band_eV": 2.0, "below_conduction_band_eV": 0.71}]}, "ground_state": {"method": "r²SCAN+rVV10", "program": "our DFT code", "energy_above_hull_meV_per_atom": 170, "magnetic_order": "none"}, "notes_on_the_results": {"notes": ["VASP then ran HSE06 on three of the defect's structures and on the perfect cell, with the atoms held. Those are the states that were stable in r²SCAN or might become so, and the hybrid hasn't tested any other charge. The valence-band top is the perfect cell's highest level, moved by r²SCAN's step from its k-point to the true top, and the gap of 2.7 eV is HSE06's by our DFT code.", "As the Fermi level rises through the gap, the defect's charge goes from 0 to −2. (0/−2) lies 2.00 eV above the valence-band top and 0.71 eV below the conduction-band bottom. It takes more than one electron at once, but there the charge −1 lies 0.05 eV higher, so near that a negative U isn't shown. No positive state was found to be stable in the gap.", "Counting from the valence-band top, the study from r²SCAN+rVV10's energies, in the same gap, has (0/−1) at 1.87 eV; (−1/−2) at 1.91 eV.", "At a charge of 0, it has 3 O at 1.91 Å, where Ge had 3 O at 1.92 to 1.95 Å, and lies 0.3 Å off the site. At a charge of −2, it has 3 O at 1.97 to 2.03 Å, where Ge had 3 O at 1.92 to 1.95 Å, and one Ge atom has moved 0.9 Å towards the defect's site.", "HSE06 often makes so wide a gap too narrow, by a few tenths of an eV or, in the widest, by over 2 eV, so levels may lie further from one edge or both than is given, and one just inside the true gap may be missed."], "on_the_method": {"known_error": "This sort of defect wasn't checked systematically, but donors' levels deeper than 0.1 eV were 0.3 eV from measured ones on average, and anion vacancies' 0.5 eV."}}, "run_times": {"this_property": ["Our DFT code, r²SCAN single point, 2 runs (8 atoms): 8 s (96 k-points) and 16 s (300 k-points) on 4 vCPUs (AMD EPYC).", "Our DFT code, r²SCAN single point with band energies, 2 runs (8 atoms, 96 k-points): 10 s (bands at 21 k-points) and 19 s (bands at 114 k-points) on 4 vCPUs (AMD EPYC).", "Our DFT code, HSE06 single point with band energies (8 atoms, 5×5×5 k-mesh, bands at 2 k-points): 34 s on 16 vCPUs (AMD EPYC).", "Our DFT code, r²SCAN single point with band energies (8 atoms, 192 k-points, bands at 4 k-points): 9 s on 4 vCPUs (AMD EPYC).", "Our DFT code, r²SCAN DFPT Γ-point phonons, permittivity and Born charges with their ground state (8 atoms, 108 k-points, further k-points of its own for the field's response): 20 s on 16 vCPUs (AMD EPYC).", "pydefect, finite-size charge corrections, 18 runs: 2 to 3 s each on 4 vCPUs (AMD EPYC), summing to 39 s.", "Its runs, timed or not, include those on the perfect crystal, and the semilocal search for the defect's structures."]}}